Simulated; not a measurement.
{"formula": "Sr2CdGe2OS6", "space_group": "P-42_1m", "property": "relaxed structure and ground state", "method": {"name": "revPBE", "program": "dft", "in_general": "The crystal is relaxed with density functional theory in a plane-wave PAW code, using revPBE, a GGA functional, with spin. DFT starts from a learned potential's guess (PET-MAD or PET-OMat) where that lies near the starting structure, and from the starting structure too where the guess goes far. A few collinear magnetic orders are tried wherever a moment survives, and the relaxation keeps the starting symmetry unless such an order lowers it. All this is at 0 K, for perfectly ordered crystals, without zero-point energy, spin–orbit coupling, a Hubbard U or long-range dispersion forces."}, "structure": {"cell": {"a": 9.861, "c": 6.364}, "sites": [["Sr", "4e", 0.157, 0.657, 0.488], ["Cd", "2a", 0, 0, 0], ["Ge", "4e", 0.3769, 0.8769, 0.0893], ["O", "2c", 0, 0.5, 0.7921], ["S", "4e", 0.3676, 0.8676, 0.7469], ["S", "8f", 0.0626, 0.1869, 0.739]], "relaxed_in": "revPBE", "starting_structure": "a measured one from the Crystallography Open Database", "before_relaxation": {"space_group": "P-42_1m", "cell": {"a": 9.608, "c": 6.208}, "sites": [["Sr", "4e", 0.1563, 0.6563, 0.4885], ["Cd", "2a", 0, 0, 0], ["Ge", "4e", 0.3757, 0.8757, 0.0952], ["O", "2c", 0, 0.5, 0.7896], ["S", "4e", 0.3658, 0.8658, 0.75], ["S", "8f", 0.0624, 0.1842, 0.734]]}}, "values": {"volume_Å3_per_atom": 25.79, "density_g_per_cm3": 3.44, "formation_energy_eV_per_atom": -1.178, "band_gap_eV": 2.26, "least_direct_gap_eV": 2.32, "magnetic_order": "none"}, "measured": ["The calculation began from the structure of COD 7245028 (Tian et al., RSC Advances, 2022, doi:10.1039/D2RA02605H)."], "notes_on_the_results": {"notes": ["Relaxed Sr₂CdGe₂OS₆: space group P-42_1m, 24 atoms in the primitive cell, 25.79 Å³ per atom, 3.44 g/cm³", "Neighbours: Sr has 1 O at 2.92 Å and 7 S at 3.10 to 3.37 Å. Cd has 4 S at 2.56 Å [CdS₄ tetrahedron, angles 99 to 115°]. Ge has 1 O at 1.88 Å and 3 S (1 at 2.18 and 2 at 2.25 Å) [GeOS₃ tetrahedron, angles 100 to 117°]. O has 2 Ge at 1.88 Å (133° apart) and 2 Sr at 2.92 Å. S1 has 1 Ge at 2.18 Å and 3 Sr (2 at 3.23 and 1 at 3.37 Å). S2 has 1 Ge at 2.25 Å, 1 Cd at 2.56 Å (Ge–S–Cd 110°) and 2 Sr at 3.10 and 3.13 Å. The shortest Ge–Ge distance is 3.43 Å, Sr–Ge 3.87 Å and Cd–Ge 3.95 Å.", "Formation energy: −1.178 eV per atom, from fcc Sr (space group Fm-3m, ferromagnetic in revPBE, unlike the real metal), hcp Cd (space group P6_3/mmc), Ge (space group Fd-3m), O₂ molecules and orthorhombic S₈ (space group Fddd).", "Magnetism: no moments survive from a start with parallel spins.", "Band gap (revPBE): 2.26 eV, indirect, from Z to Γ. The least direct gap is 2.32 eV, at Γ."]}, "run_times": {"this_calculation": ["The learned potential PET-MAD, first guess at the structure, which DFT may not use (24 atoms): 12 s on 4 vCPUs (AMD EPYC).", "revPBE single point, 2 runs (24 atoms): 24 s (72 k-points) and 70 s (16 k-points, spin-polarised) on 4 vCPUs.", "revPBE relaxation (24 atoms, 16 k-points, 7 steps): 27 s on 4 vCPUs (AMD EPYC).", "revPBE single point with band energies (24 atoms, 16 k-points, bands at 36 k-points): 22 s on 16 vCPUs (AMD EPYC).", "revPBE single point with band energies (24 atoms, 16 k-points, bands at 17 k-points): 21 s on 4 vCPUs (AMD EPYC).", "Together these used 16 vCPU-minutes."]}}